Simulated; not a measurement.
{"formula": "NaLa2AlS5", "space_group": "Cmc2_1", "property": "orbital make-up of the electronic states", "method": {"name": "r²SCAN, with Löwdin's projections of the states", "program": "our DFT code", "known_error": "In our tests on 61 crystals, our DFT code and VASP agreed within 0.05 eV on a centre and 1 point on a share nine times in ten, but another choice of orbitals often changes a share by 10 to 60% of itself, and typically moves a centre by 0.1 eV, or by 0.3 for an early metal's d and 0.7 for a metal's p."}, "notes": ["Our DFT code projects the states on free atoms' orbitals, made orthogonal by Löwdin's method, and our own script averages over energy, so counts and shares are approximate.", "A shell's centre is the mean energy of the middle 80% of its filled states, over all its element's atoms, and its marks are the means around their 10% and 90% points. Its count includes its share of the bonds, so a formally empty shell has one too.", "Energies are from the valence-band top, and states are counted down to −12 eV, or −17 for La 5d, Al 3p and S 3p. A shell may have gaps between its marks, so its centre is a mean and needn't be a level. Weight in a distant band can pull a mark far out, and the centre too.", "The shares of the highest filled and the lowest empty state are means over any states that are degenerate with them. Those within 0.3 eV can differ, since a flatter band nearby can outweigh that state.", "The rest of the states lies in shells that aren't named, such as most elements' outer s, or in no orbital, as between the atoms. Most metals' empty p shells aren't projected on, so their neighbours' counts and shares take in part of that weight.", "The d shell of La is wide enough to take in part of the neighbours' states, so its weight in the filled states can be too high.", "The f shell of La is empty in the free atom, so its count is mixed in from other states, and its weight in the filled states depends much on the projection.", "r²SCAN puts the empty f levels of La too low, so their share of the lowest empty states can be too high.", "The remaining notes are on the crystal's structure and ground state.", "The gap in r²SCAN is typically 20 to 30% too narrow, by our tests."], "values": {"filled_shells": {"La 5d": {"electrons_per_atom": 1.7, "centre_eV": null, "lower_mark_eV": null, "upper_mark_eV": -1.0}, "La 4f": {"electrons_per_atom": 0.2, "centre_eV": -1.37, "lower_mark_eV": -4.3, "upper_mark_eV": -0.5}, "Al 3p": {"electrons_per_atom": 1.6, "centre_eV": null, "lower_mark_eV": null, "upper_mark_eV": -2.2}, "S 3p": {"electrons_per_atom": 4.8, "centre_eV": -1.96, "lower_mark_eV": -4.0, "upper_mark_eV": -0.6}}, "shares_within_0.3_eV_of_the_valence_band_top_percent": {"S 3p": 92, "La 5d": 3, "La 4f": 2, "the rest": 3}, "shares_within_0.3_eV_of_the_conduction_band_bottom_percent": {"La 5d": 71, "S 3p": 10, "La 4f": 8, "Al 3p": 3, "the rest": 8}, "shares_of_the_highest_filled_state_percent": {"S 3p": 94, "La 5d": 2, "La 4f": 1, "the rest": 2}, "shares_of_the_lowest_empty_state_percent": {"La 5d": 72, "S 3p": 12, "La 4f": 4, "Al 3p": 4, "the rest": 8}}, "structure": {"cell": {"a": 3.963, "b": 17.159, "c": 11.957}, "sites": [["Na", "4a", 0, 0.1993, 0], ["La", "4a", 0, 0.1202, 0.3386], ["La", "4a", 0, 0.1369, 0.7009], ["Al", "4a", 0, 0.4468, 0.5896], ["S", "4a", 0, 0.0314, -0.0051], ["S", "4a", 0, 0.292, 0.3358], ["S", "4a", 0, 0.3262, 0.6649], ["S", "4a", 0, 0.3562, 0.0148], ["S", "4a", 0, 0.4915, 0.2548]], "relaxed_in": "r²SCAN", "starting_structure": "a calculated one from the Alexandria database"}, "ground_state": {"method": "r²SCAN", "program": "our DFT code", "energy_above_hull_meV_per_atom": 32, "magnetic_order": "none"}, "notes_on_the_results": {"notes": ["Part of La 5d lies far down, among the s bands, which pull its lower mark down to −11.5 eV, and can pull its centre too, which comes out at −3.23 eV, so neither is given as a value.", "Part of Al 3p lies far down, among the s bands, which pull its lower mark down to −12.7 eV, and can pull its centre too, which comes out at −6.51 eV, so neither is given as a value."]}, "run_times": {"this_property": ["Our DFT code, r²SCAN single point with density of states (18 atoms, 147 k-points, 980-point k-mesh for the density of states): 2.9 min on 16 vCPUs (Intel Xeon)."]}}